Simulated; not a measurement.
{"formula": "Fe7Al2", "space_group": "P-3m1", "property": "magnetic moments under pressure", "method": {"name": "r²SCAN, from cells of slightly less and more volume with the shape and atoms relaxed, at 0 K", "program": "dft", "known_error": "In our tests of r²SCAN on three strongly magnetic metals, the net moment's fall with pressure was within 12% of the measured one in two of them, but three times too small in YFe₂, and in 29 crystals whose d ln m/d ln V was 1 or more, another meta-GGA found no magnetic order in half, and typically differed by a factor of two in the rest."}, "notes": ["The remaining notes are on the crystal's structure and ground state.", "r²SCAN puts the magnetic metals Cr, Fe and Co too low in energy beside many of their compounds, so one that has been made can seem unstable, most of all where that element is among its competing phases.", "r²SCAN can give a metal moments that are too large, or that the real one lacks, and can choose the wrong order."], "values": {"log_moment_slope_with_log_volume": 0.68, "hydrostatic_bulk_modulus_GPa": 156}, "structure": {"cell": {"a": 4.098, "c": 7.458}, "sites": [["Fe", "1a", 0, 0, 0], ["Fe", "2c", 0, 0, 0.3398], ["Fe", "2d", "1/3", "2/3", 0.1058], ["Fe", "2d", "1/3", "2/3", 0.4315], ["Al", "2d", "1/3", "2/3", 0.7704]], "relaxed_in": "r²SCAN", "starting_structure": "a guess, made by putting other elements into another crystal's structure, and relaxing or resizing it with learned potentials"}, "ground_state": {"method": "r²SCAN", "program": "dft", "energy_above_hull_meV_per_atom": 9, "magnetic_order": "ferromagnetic"}, "notes_on_the_results": {"notes": ["With 2% less and more volume (steps of 0.02 in ln V), and the shape and atoms relaxed, in the same magnetic order, the pressure changes by +3.27 and −2.98 GPa, which is a bulk modulus of 156 GPa. Each 1% of volume changes a by 0.34% and c by 0.33%.", "The integral of the spin density's size, which is 2.20 μB per atom, changes by −1.36% when squeezed and by +1.34% when stretched, so d ln m/d ln V is 0.68. The net moment changes by −0.223 and +0.223 μB per formula unit."]}, "run_times": {"this_property": ["r²SCAN relaxation in a fixed cell, 5 runs (9 atoms, 972 k-points, spin-polarised): from 15 s (3 steps) to 26 s (4 steps) on 16 vCPUs (AMD EPYC), summing to 99 s."]}}